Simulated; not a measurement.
{"formula": "Pb3Sb8S15", "space_group": "C2/c", "property": "relaxed structure and formation energy", "method": {"name": "r²SCAN+rVV10", "program": "dft"}, "notes": ["A learned potential took the relaxation's first steps, and DFT finished it. No distortion of lower symmetry was looked for, except any that an order of spins or orbitals brings, so the crystal may be unstable against one.", "The values with spin–orbit coupling rest on a further run, with no atom moved. All the others leave it out. In our tests on four compounds of Pb, formation energies lay 0.12 eV per atom below measured enthalpies on average without the coupling, and 0.03 below with it.", "The hull is built from a list of measured and predicted phases of these elements, in the same method. Most of those were relaxed by a learned potential and then loosely by DFT, which in a few left the potential's cell as it was.", "Without spin–orbit coupling, which lowers free atoms of Tl, Pb, Bi and Po, the cohesive energy is too high.", "A label such as Pb1 counts that element's sites, in the structure's order.", "The formation energy is relative to fcc Pb, rhombohedral Sb and orthorhombic S₈.", "Our list of phases has no other structure of this formula, so none was compared."], "caution": "Some of these results are doubtful; see the notes after them.", "values": {"formation_energy_eV_per_atom": -0.41, "energy_above_hull_meV_per_atom": 0, "cohesive_energy_eV_per_atom": 3.4, "band_gap_eV": 1.76, "gap_is_direct": false, "least_direct_gap_eV": 1.86, "density_g_per_cm3": 5.11, "volume_Å3_per_atom": 25.94, "magnetic_order": "none", "formation_energy_with_spin_orbit_eV_per_atom": -0.374, "band_gap_with_spin_orbit_eV": 1.72, "least_direct_gap_with_spin_orbit_eV": 1.73, "dimensions_of_bonding": 3, "is_polar": false, "nearest_neighbours_Å": {"Sb–S": 2.42, "Pb–S": 2.82}, "neighbours": {"Pb1": "6 S (2 at 2.83, 2 at 2.96 and 2 at 3.36 Å) [2 more S at 3.75 Å]", "Pb2": "7 S at 2.82 to 3.30 Å", "Sb1": "5 S at 2.44 to 3.10 Å [1 more S at 3.65 Å]", "Sb2": "4 S (3 at 2.42 to 2.52 and 1 at 3.25 Å) [SbS₃ trigonal pyramid; 1 more S at 3.50 Å]", "Sb3": "6 S (3 at 2.49 to 2.59 and 3 at 3.08 to 3.23 Å)", "Sb4": "5 S (3 at 2.49 to 2.50 and 2 at 3.06 to 3.21 Å) [SbS₃ trigonal pyramid; 1 more S at 3.38 Å]", "S1": "2 Sb at 2.52 Å (101° apart) and 2 Pb at 3.30 Å", "S2 and S6": "3 Sb (2 at 2.49 to 2.64 and 1 at 3.12 to 3.23 Å, the nearest two 101 to 102° apart) and 1 Pb at 2.96 to 3.01 Å", "S3": "4 Sb (1 at 2.44 and 3 at 2.85 to 3.08 Å) and 1 Pb at 3.05 Å", "S4": "2 Sb at 2.50 and 2.60 Å (100° apart) and 2 Pb at 2.92 and 3.36 Å", "S5": "1 Sb at 2.42 Å and 2 Pb at 2.83 and 2.93 Å", "S7": "2 Sb at 2.48 and 2.50 Å (104° apart) and 1 Pb at 3.19 Å", "S8": "4 Sb (1 at 2.49 and 3 at 3.10 to 3.25 Å) and 1 Pb at 2.82 Å"}, "shortest_distances_of_other_pairs_Å": {"Sb–Sb": 3.8}, "lowest_mixture_of_other_formulas": [{"formula": "Pb5Sb8S17", "space_group": "C2/c", "share_of_atoms": 0.692, "formation_energy_eV_per_atom": -0.448, "structure_is_from": "the Materials Project"}, {"formula": "Sb2S3", "space_group": "Pnma", "share_of_atoms": 0.308, "formation_energy_eV_per_atom": -0.319, "structure_is_from": "the Materials Project"}], "energy_above_that_mixture_meV_per_atom": -1}, "measured": ["Measured at an unlisted temperature: a = 13.435 Å, b = 11.727 Å, c = 16.934 Å and β = 94.70° (Edenharter and Nowacki, Neues Jahrbuch für Mineralogie, Monatshefte, page 92, 1974; COD 9009280). The relaxed volume is 1.4% larger. In the measured cell, the relaxed fractional coordinates put every atom within 0.06 Å of its measured place.", "Measured: band gap 1.6 eV (fülöppite).", "Measured: band gap 1.63 eV (powder, diffuse reflectance absorption edge).", "Measured: density 5.23 g/cm³ (fuloppite).", "Measured: density 5.22 g/cm³ (fülöppite, measured specific gravity).", "Measured: density 5.22 g/cm³ (fülöppite, single crystal).", "Measured: volume 25.57 Å³/atom (diffraction)."], "structure": {"cell": {"a": 13.461, "b": 11.715, "c": 17.167, "beta": 94.89}, "sites": [["Pb", "4e", 0, 0.1271, 0.25], ["Pb", "8f", 0.1912, 0.4271, 0.6675], ["Sb", "8f", 0.0883, 0.4487, 0.4194], ["Sb", "8f", 0.0934, 0.1803, 0.8433], ["Sb", "8f", 0.1296, 0.1344, 0.5056], ["Sb", "8f", 0.1383, 0.247, 0.0607], ["S", "4e", 0, 0.6833, 0.25], ["S", "8f", 0.028, 0.0819, 0.0839], ["S", "8f", 0.0315, 0.3647, 0.538], ["S", "8f", 0.0678, 0.3679, 0.1624], ["S", "8f", 0.1438, 0.0482, 0.7455], ["S", "8f", 0.1858, 0.2575, 0.3991], ["S", "8f", 0.2301, 0.3209, 0.8383], ["S", "8f", 0.235, 0.0265, 0.9653]], "relaxed_in": "r²SCAN+rVV10", "before_relaxation": {"source": "a measured one from the Crystallography Open Database", "space_group": "C2/c", "cell": {"a": 13.435, "b": 11.727, "c": 16.934, "beta": 94.7}, "sites": [["Pb", "4e", 0, 0.1286, 0.25], ["Pb", "8f", 0.1926, 0.4289, 0.6674], ["Sb", "8f", 0.0889, 0.4504, 0.4161], ["Sb", "8f", 0.0914, 0.1797, 0.8439], ["Sb", "8f", 0.1274, 0.1363, 0.5053], ["Sb", "8f", 0.1402, 0.2487, 0.0605], ["S", "4e", 0, 0.6833, 0.25], ["S", "8f", 0.0302, 0.0828, 0.0829], ["S", "8f", 0.0336, 0.365, 0.5384], ["S", "8f", 0.0705, 0.3672, 0.1642], ["S", "8f", 0.1431, 0.0493, 0.7452], ["S", "8f", 0.1853, 0.2542, 0.397], ["S", "8f", 0.2281, 0.3208, 0.8402], ["S", "8f", 0.2336, 0.0278, 0.9641]]}}, "notes_on_the_results": {"notes": ["Through its 6 S, Pb1 shares edges with 2 Sb, and corners with 4 Pb (Pb–S–Pb 97 to 149°) and 8 Sb. Through its 7 S, Pb2 shares edges with 7 Sb, and corners with 3 Pb and 4 Sb. Through its 4 to 6 S, each Sb shares edges with 2 Pb and 1 to 5 Sb, and corners with 2 Pb and 2 to 4 Sb (Sb–S–Sb 101 to 171°).", "The relaxed crystal is itself among the listed phases, one from the Materials Project, and the Materials Project or the COD lists a sample in its space group.", "No moments survive from a start with parallel spins.", "The band gap is indirect, from the zone-boundary point k = (1, 0, 0) to a point near k = (0.17, 0, −0.34). The least direct gap lies at the zone-boundary point k = (1, 0, 0). Here k is in the reciprocal axes of the conventional cell.", "Spin–orbit coupling narrows the gap in r²SCAN+rVV10 little, if at all. In our tests on such compounds of Pb, Bi or Po, that gap was typically 20 to 30% narrower than HSE06's, which may itself be too wide."], "on_the_method": {"known_error": "On compounds with a large volume per atom in our tests, it missed measured formation enthalpies by 0.06 eV per atom and volumes by 1.7% on average. Its competing phases and elements may have used any of our builds. Put on one zero, their energies agreed within 0.13 meV per atom in nine of ten, but about one magnetic run in fifty ended in another state."}}, "run_times": {"relaxation_and_ground_state": ["The learned potential PET-MAD, first guess at the structure, which DFT may not use (52 atoms): 15 s on 4 vCPUs (Intel Xeon).", "r²SCAN+rVV10 single point, 3 runs (52 atoms): from 11 s (9 k-points) to 34 s (36 k-points) on 16 vCPUs (Intel Xeon), summing to 62 s.", "r²SCAN+rVV10 relaxation (52 atoms, 9 k-points, 8 steps): 31 s on 16 vCPUs (Intel Xeon).", "r²SCAN+rVV10 single point with band energies, 3 runs (52 atoms, 9 k-points): from 27 s (bands at 20 k-points) to 1.8 min (bands at 30 k-points) on 16 vCPUs, summing to 2.8 min.", "r²SCAN+rVV10+SOC single point with band energies (52 atoms, 9 k-points, bands at 11 k-points): 86 s on 16 vCPUs (Intel Xeon).", "Together these used 94 vCPU-minutes."]}}